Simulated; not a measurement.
{"material": "KNb₀.₅Sb₀.₅O₃/BaZr₀.₂₅Ti₀.₇₅O₃ on KNb₀.₅Sb₀.₅O₃(001)", "family": "junctions of perovskite oxides", "design": {"substrate": "KNb0.5Sb0.5O3", "face": "001", "first": "KNb0.5Sb0.5O3", "second": "BaZr0.25Ti0.75O3"}, "junction": "KNb₀.₅Sb₀.₅O₃/BaZr₀.₂₅Ti₀.₇₅O₃ on KNb₀.₅Sb₀.₅O₃(001)", "structure": "perovskite", "substrate": "KNb₀.₅Sb₀.₅O₃", "face": "(001)", "method": {"program": "dft", "version": "0.2.0 for most permittivities and relaxations of superlattices", "settings": "PAW at 520 eV. Each layer is relaxed in r²SCAN as a strained bulk crystal. Its band edges are those of a dielectric-dependent hybrid, which is PBE0 with its share of exact exchange set once to the inverse of the layer's electronic permittivity in r²SCAN. r²SCAN adds the shifts from a finer k-mesh and from spin–orbit coupling. The potentials at the atoms of an r²SCAN superlattice line up the two layers, whose middles are held while the interfaces relax, and the barriers are the mean of its two interfaces'."}, "check_against_measurements": {"summary": "The barrier for holes was compared with five measured junctions (Schafranek et al., 2011; Treske et al., 2015; Baniecki et al., 2017; Kim et al., 2019; Hoffmann et al., 2026), which are too few for a verdict. Two of the five are photoemission values that their authors think 0.3 and 0.4 eV too small, and two more junctions were left out since laboratories disagree. Its mean error was 0.58 eV in a value, more than the measured values' mean size of 0.34 eV, and 0.43 eV in a change between two junctions, which beats predicting no change (0.73 eV) only through one of the five. Two barriers calculated as 1.1 eV were measured as 0.16 and 0.30 eV, and one calculated as −0.54 eV as 0.15 eV. HSE06, which hadn't been chosen beforehand, did better on the same five, with 0.37 eV in a value and 0.16 eV in a change. The barrier for electrons did worse than predicting no change, with a mean error of 1.2 eV on six junctions, whose values were derived from valence offsets and gaps, or from tunnelling fits that their authors call underestimates (Kim et al., 2017 and 2019; Cho et al., 2021). Alloys and the gaps are unchecked.", "properties": {"barrier for holes": {"bar": "missed, with too few cases, an error in a change of 0.43 eV, against a bar of 0.35 and 0.73 for predicting no change, and an error in a value of 0.58 eV, against a bar of 0.17", "least_change_taken_as_resolved": "0.75 eV"}}, "failed": {"barrier for electrons": "an error in a change of 0.83 eV, against a bar of 0.13 and 0.27 for predicting no change"}}, "warnings": "An alloy is one small ordered cell, the interfaces are undoped, and the atoms don't vibrate. Whether a layer could be grown, or would relax its strain, separate or take another structure, is untested. Each bulk layer keeps a centre of inversion, so a ferroelectric is calculated unpolarised. The superlattice's free planes can polarise. In five junctions with a titanate, barring their moves in the plane changed the r²SCAN line-up by up to 0.05 eV. Relaxed in the DFT code's r²SCAN, eleven alloys' lattice constants lay from 0.1% below to 0.8% above the interpolated ones, so an alloy's strains can be out by that much. Two B cations in equal amounts are in rock-salt order, whose gap may be far from a random alloy's. The layers share an AO plane at one interface and a BO₂ plane at the other, and the barriers are the mean of the two. Those planes leave no charge even where the cations' valences differ, so any electron gas is left out.", "definitions": "The barrier for electrons is the second layer's conduction edge less the first's, and that for holes is the first's valence edge less the second's. Of the four methods, the last is the result, and the only one that the check against measurements speaks of. The substrate only sets the lattice in the plane. Strain is positive under tension, against a lattice that in an alloy is interpolated linearly between calculated ones.", "barriers_from_the_first_layer_into_the_second_eV": {"r²SCAN": {"electrons": -0.772, "holes": 0.036}, "HSE06": {"electrons": -0.656, "holes": -0.03}, "dielectric-dependent hybrid": {"electrons": -0.795, "holes": -0.266}, "that hybrid with spin–orbit coupling": {"electrons": -0.799, "holes": -0.263}}, "calculated_alignment": "straddling (type I)", "layers": [{"material": "KNb₀.₅Sb₀.₅O₃", "is_an_ordered_model_of_an_alloy": true, "strains_along_the_cell_vectors_in_the_plane_percent": [0.0, 0.0], "principal_strains_in_the_plane_percent": [0.0, 0.0], "strain_along_the_growth_percent": -0.08, "mean_bonds_A": {"Nb–O": 1.99, "Sb–O": 1.99}, "mean_B_O_B_angles_degrees": {"in the plane": 180.0, "across the plane": 180.0}, "electronic_permittivity_r2scan": 4.48, "share_of_exact_exchange": 0.223, "orbitals_of_the_edges_r2scan": {"valence": {"O 2p": 1.0}, "conduction": {"O 2s": 0.21, "O 2p": 0.127, "Nb 4d": 0.323, "Sb 5s": 0.334}}, "gap_eV": {"r²SCAN": 3.014, "HSE06": 4.036, "dielectric-dependent hybrid": 4.528, "that hybrid with spin–orbit coupling": 4.527}, "structure_before_relaxing_A": {"symbols": ["O", "O", "O", "O", "O", "O", "O", "O", "O", "O", "O", "O", "Nb", "Sb", "Sb", "Nb", "K", "K", "K", "K"], "cell": [[5.629, 0.0, 0.0], [0.0, 5.629, 0.0], [0.0, 0.0, 7.96]], "positions": [[1.266525, 1.547975, -0.199015], [4.081025, 1.266525, 0.199015], [1.547975, 4.362475, -0.199015], [4.362475, 4.081025, 0.199015], [0.281428, 0.0, 1.99], [2.533072, 2.8145, 1.99], [1.266525, 1.547975, 4.179015], [4.081025, 1.266525, 3.780985], [1.547975, 4.362475, 4.179015], [4.362475, 4.081025, 3.780985], [-0.281428, 0.0, 5.97], [3.095928, 2.8145, 5.97], [0.0, 0.0, 0.0], [2.8145, 2.8145, 0.0], [0.0, 0.0, 3.98], [2.8145, 2.8145, 3.98], [2.8145, 0.0, 1.99], [0.0, 2.8145, 1.99], [2.8145, 0.0, 5.97], [0.0, 2.8145, 5.97]]}, "structure_after_relaxing_A": {"symbols": ["O", "O", "O", "O", "O", "O", "O", "O", "O", "O", "O", "O", "Nb", "Sb", "Sb", "Nb", "K", "K", "K", "K"], "cell": [[5.629, 0.0, 0.0], [0.0, 5.629, 0.0], [-0.000185, 0.0, 7.95397]], "positions": [[1.407027, 1.407366, 7.953726], [4.221724, 1.407276, 0.000288], [1.40709, 4.221724, 7.953681], [4.221788, 4.221634, 0.000243], [0.000236, -7.3e-05, 1.988423], [2.814172, 2.814427, 1.988562], [1.407132, 1.407224, 3.977273], [4.22162, 1.407134, 3.976741], [1.407195, 4.221866, 3.977228], [4.221683, 4.221776, 3.976697], [5.628579, 7.3e-05, 5.965547], [2.814643, 2.814573, 5.965408], [0.0, -0.0, 0.0], [2.8145, 2.8145, 0.0], [-9.3e-05, -0.0, 3.976985], [2.814407, 2.8145, 3.976985], [2.814278, 0.000186, 1.988429], [0.000129, 2.814686, 1.988556], [2.814536, -0.000186, 5.965541], [-0.000314, 2.814314, 5.965414]]}}, {"material": "BaZr₀.₂₅Ti₀.₇₅O₃", "is_an_ordered_model_of_an_alloy": true, "strains_along_the_cell_vectors_in_the_plane_percent": [-1.64, -1.64], "principal_strains_in_the_plane_percent": [-1.64, -1.64], "strain_along_the_growth_percent": 1.2, "mean_bonds_A": {"Zr–O": 2.079, "Ti–O": 1.986}, "mean_B_O_B_angles_degrees": {"in the plane": 180.0, "across the plane": 180.0}, "electronic_permittivity_r2scan": 5.53, "share_of_exact_exchange": 0.181, "orbitals_of_the_edges_r2scan": {"valence": {"O 2p": 1.0}, "conduction": {"Ti 3d": 0.996}}, "gap_eV": {"r²SCAN": 2.278, "HSE06": 3.35, "dielectric-dependent hybrid": 3.466, "that hybrid with spin–orbit coupling": 3.464}, "structure_before_relaxing_A": {"symbols": ["O", "O", "O", "O", "O", "O", "O", "O", "O", "O", "O", "O", "Zr", "Ti", "Ti", "Ti", "Ba", "Ba", "Ba", "Ba"], "cell": [[5.629, 0.0, 0.0], [0.0, 5.629, 0.0], [0.0, 0.0, 8.174829]], "positions": [[1.266525, 1.547975, -0.204359], [4.081025, 1.266525, 0.204359], [1.547975, 4.362475, -0.204359], [4.362475, 4.081025, 0.204359], [0.281466, 0.0, 2.043707], [2.533034, 2.8145, 2.043707], [1.266525, 1.547975, 4.291774], [4.081025, 1.266525, 3.883055], [1.547975, 4.362475, 4.291774], [4.362475, 4.081025, 3.883055], [-0.281466, 0.0, 6.131122], [3.095966, 2.8145, 6.131122], [0.0, 0.0, 0.0], [2.8145, 2.8145, 0.0], [0.0, 0.0, 4.087415], [2.8145, 2.8145, 4.087415], [2.8145, 0.0, 2.043707], [0.0, 2.8145, 2.043707], [2.8145, 0.0, 6.131122], [0.0, 2.8145, 6.131122]]}, "structure_after_relaxing_A": {"symbols": ["O", "O", "O", "O", "O", "O", "O", "O", "O", "O", "O", "O", "Zr", "Ti", "Ti", "Ti", "Ba", "Ba", "Ba", "Ba"], "cell": [[5.629, 0.0, 0.0], [0.0, 5.629, 0.0], [-9e-05, 0.000103, 8.190783]], "positions": [[1.454372, 1.45507, 8.190819], [4.174019, 1.454445, -1.9e-05], [1.454891, 4.174657, 8.190802], [4.174538, 4.174033, -3.6e-05], [-7e-05, 6.9e-05, 2.121678], [2.814455, 2.814567, 2.083951], [1.406986, 1.407006, 4.095373], [4.222015, 1.407099, 4.095402], [1.406896, 4.222004, 4.095381], [4.221924, 4.222097, 4.09541], [5.62898, 3.4e-05, 6.069105], [2.814456, 2.814536, 6.106832], [-0.0, -0.0, 0.0], [2.8145, 2.8145, 0.0], [-4.5e-05, 5.1e-05, 4.095392], [2.814455, 2.814551, 4.095392], [2.814465, 4.5e-05, 2.093716], [-5.4e-05, 2.814559, 2.093692], [2.814446, 5.8e-05, 6.097067], [-3.5e-05, 2.814544, 6.097091]]}}], "superlattice": {"thicknesses_A": {"BaZr₀.₂₅Ti₀.₇₅O₃": 22.5, "KNb₀.₅Sb₀.₅O₃": 25.9}, "atoms_held": [1, 3, 6, 8, 11, 14, 17, 20, 23, 26, 29, 31, 34, 36, 39, 42, 45, 48, 51, 53, 56, 59, 63, 66, 70, 73, 76, 79, 82, 85, 89, 92, 95, 98, 102, 105, 108, 111, 115, 118], "structure_before_relaxing_A": {"symbols": ["O", "O", "O", "O", "O", "O", "O", "O", "O", "O", "O", "O", "O", "O", "O", "O", "O", "O", "O", "O", "O", "O", "O", "O", "O", "O", "O", "O", "O", "O", "O", "O", "O", "Zr", "Zr", "Zr", "Ti", "Ti", "Ti", "Ti", "Ti", "Ti", "Ti", "Ti", "Ba", "Ba", "Ba", "Ba", "Ba", "Ba", "Ba", "Ba", "Ba", "Ba", "Ba", "O", "O", "O", "O", "O", "O", "O", "O", "O", "O", "O", "O", "O", "O", "O", "O", "O", "O", "O", "O", "O", "O", "O", "O", "O", "O", "O", "O", "O", "O", "O", "O", "O", "O", "O", "O", "O", "O", "O", "Nb", "Nb", "Nb", "Sb", "Sb", "Sb", "Sb", "Sb", "Sb", "Sb", "Nb", "Nb", "Nb", "K", "K", "K", "K", "K", "K", "K", "K", "K", "K", "K", "K", "K"], "cell": [[5.629, 0.0, 0.0], [0.0, 5.629, 0.0], [-0.000849, 0.000283, 48.375056]], "positions": [[1.454462, 1.454967, 3.6e-05], [1.454372, 1.45507, 8.190819], [1.454282, 1.455173, 16.381602], [4.173929, 1.454548, 8.190764], [4.173839, 1.454651, 16.381547], [1.454981, 4.174554, 1.9e-05], [1.454891, 4.174657, 8.190802], [1.454801, 4.17476, 16.381585], [4.174448, 4.174136, 8.190747], [4.174358, 4.174239, 16.38153], [5.62893, 6.9e-05, 2.121678], [-0.00016, 0.000172, 10.312461], [-0.00025, 0.000275, 18.503244], [2.814455, 2.814567, 2.083951], [2.814365, 2.81467, 10.274734], [2.814275, 2.814773, 18.465517], [1.406986, 1.407006, 4.095373], [1.406896, 1.407109, 12.286156], [1.406806, 1.407212, 20.476939], [4.222015, 1.407099, 4.095402], [4.221925, 1.407202, 12.286185], [4.221835, 1.407305, 20.476968], [1.406896, 4.222004, 4.095381], [1.406806, 4.222107, 12.286164], [1.406716, 4.22221, 20.476947], [4.221924, 4.222097, 4.09541], [4.221834, 4.2222, 12.286193], [4.221744, 4.222303, 20.476976], [-2e-05, 5.629034, 6.069105], [-0.00011, 0.000137, 14.259888], [2.814456, 2.814536, 6.106832], [2.814366, 2.814639, 14.297615], [2.814276, 2.814742, 22.488398], [-0.0, 0.0, -0.0], [-9e-05, 0.000103, 8.190783], [-0.00018, 0.000206, 16.381566], [2.81441, 2.814603, 8.190783], [2.81432, 2.814706, 16.381566], [-4.5e-05, 5.1e-05, 4.095392], [-0.000135, 0.000154, 12.286175], [-0.000225, 0.000257, 20.476958], [2.814455, 2.814551, 4.095392], [2.814365, 2.814654, 12.286175], [2.814275, 2.814757, 20.476958], [2.814465, 4.5e-05, 2.093716], [2.814375, 0.000148, 10.284499], [2.814285, 0.000251, 18.475282], [5.628946, 2.814559, 2.093692], [-0.000144, 2.814662, 10.284475], [-0.000234, 2.814765, 18.475258], [2.814446, 5.8e-05, 6.097067], [2.814356, 0.000161, 14.28785], [-3.5e-05, 2.814544, 6.097091], [-0.000125, 2.814647, 14.287874], [-0.000215, 2.81475, 22.478657], [1.406918, 1.407649, 24.512902], [1.406733, 1.407649, 32.466872], [1.406548, 1.407649, 40.420842], [4.22143, 1.407559, 24.513434], [4.221245, 1.407559, 32.467404], [4.22106, 1.407559, 40.421374], [4.221724, 1.407276, 0.000288], [1.406981, 4.222007, 24.512857], [1.406796, 4.222007, 32.466827], [1.406611, 4.222007, 40.420797], [4.221494, 4.221917, 24.513389], [4.221309, 4.221917, 32.467359], [4.221124, 4.221917, 40.421329], [4.221788, 4.221634, 0.000243], [-5.8e-05, 0.00021, 26.501569], [-0.000243, 0.00021, 34.455539], [-0.000428, 5.62921, 42.409509], [2.813878, 2.81471, 26.501708], [2.813693, 2.81471, 34.455678], [2.813508, 2.81471, 42.409648], [1.406838, 1.407507, 28.490419], [1.406653, 1.407507, 36.444389], [1.406468, 1.407507, 44.398359], [4.221326, 1.407417, 28.489887], [4.221141, 1.407417, 36.443857], [4.220956, 1.407417, 44.397827], [1.406901, 4.222149, 28.490374], [1.406716, 4.222149, 36.444344], [1.406531, 4.222149, 44.398314], [4.221389, 4.222059, 28.489843], [4.221204, 4.222059, 36.443813], [4.221019, 4.222059, 44.397783], [5.62847, 0.000356, 22.524723], [5.628285, 0.000356, 30.478693], [5.6281, 0.000356, 38.432663], [5.627915, 0.000356, 46.386633], [2.814349, 2.814856, 30.478554], [2.814164, 2.814856, 38.432524], [2.813979, 2.814856, 46.386494], [-0.000294, 0.000283, 24.513146], [-0.000479, 0.000283, 32.467116], [-0.000664, 0.000283, 40.421086], [2.814206, 2.814783, 24.513146], [2.814021, 2.814783, 32.467116], [2.813836, 2.814783, 40.421086], [2.8145, 2.8145, 0.0], [-0.000387, 0.000283, 28.490131], [-0.000572, 0.000283, 36.444101], [-0.000757, 0.000283, 44.398071], [2.814113, 2.814783, 28.490131], [2.813928, 2.814783, 36.444101], [2.813743, 2.814783, 44.398071], [2.813984, 0.000469, 26.501575], [2.813799, 0.000469, 34.455545], [2.813614, 0.000469, 42.409515], [-0.000165, 2.814969, 26.501702], [-0.00035, 2.814969, 34.455672], [-0.000535, 2.814969, 42.409642], [2.814427, 5.629097, 22.524717], [2.814242, 5.629097, 30.478687], [2.814057, 5.629097, 38.432657], [2.813872, 5.629097, 46.386627], [5.628392, 2.814597, 30.47856], [5.628207, 2.814597, 38.43253], [5.628022, 2.814597, 46.3865]]}, "structure_after_relaxing_A": {"symbols": ["O", "O", "O", "O", "O", "O", "O", "O", "O", "O", "O", "O", "O", "O", "O", "O", "O", "O", "O", "O", "O", "O", "O", "O", "O", "O", "O", "O", "O", "O", "O", "O", "O", "Zr", "Zr", "Zr", "Ti", "Ti", "Ti", "Ti", "Ti", "Ti", "Ti", "Ti", "Ba", "Ba", "Ba", "Ba", "Ba", "Ba", "Ba", "Ba", "Ba", "Ba", "Ba", "O", "O", "O", "O", "O", "O", "O", "O", "O", "O", "O", "O", "O", "O", "O", "O", "O", "O", "O", "O", "O", "O", "O", "O", "O", "O", "O", "O", "O", "O", "O", "O", "O", "O", "O", "O", "O", "O", "O", "Nb", "Nb", "Nb", "Sb", "Sb", "Sb", "Sb", "Sb", "Sb", "Sb", "Nb", "Nb", "Nb", "K", "K", "K", "K", "K", "K", "K", "K", "K", "K", "K", "K", "K"], "cell": [[5.629, 0.0, 0.0], [0.0, 5.629, 0.0], [-0.000849, 0.000283, 48.375056]], "positions": [[1.443274, 1.442275, 0.094985], [1.454372, 1.45507, 8.190819], [1.457761, 1.458267, 16.376598], [4.173929, 1.454548, 8.190764], [4.170426, 1.457703, 16.376587], [1.443793, 4.187247, 0.094968], [1.454891, 4.174657, 8.190802], [1.45828, 4.171666, 16.376581], [4.174448, 4.174136, 8.190747], [4.170945, 4.171187, 16.37657], [5.629954, 6.9e-05, 2.169199], [-0.00016, 0.000172, 10.312461], [-0.000153, 0.000275, 18.497597], [2.815481, 2.814567, 2.092549], [2.814365, 2.81467, 10.274734], [2.814347, 2.814773, 18.504885], [1.413917, 1.413285, 4.127554], [1.406896, 1.407109, 12.286156], [1.390891, 1.412102, 20.463824], [4.217235, 1.412514, 4.127689], [4.221925, 1.407202, 12.286185], [4.237725, 1.412313, 20.463832], [1.413827, 4.215725, 4.127562], [1.406806, 4.222107, 12.286164], [1.390801, 4.217319, 20.463832], [4.217144, 4.216682, 4.127697], [4.221834, 4.2222, 12.286193], [4.237634, 4.217295, 20.46384], [0.000423, 5.629034, 6.089362], [-0.00011, 0.000137, 14.259888], [2.814705, 2.814536, 6.117083], [2.814366, 2.814639, 14.297615], [2.814308, 2.814742, 22.522217], [0.000958, -0.0, -0.053861], [-9e-05, 0.000103, 8.190783], [-0.000147, 0.000206, 16.404091], [2.81441, 2.814603, 8.190783], [2.814354, 2.814706, 16.326313], [-0.001539, 5.1e-05, 4.08726], [-0.000135, 0.000154, 12.286175], [2.4e-05, 0.000257, 20.491162], [2.813231, 2.814551, 4.160987], [2.814365, 2.814654, 12.286175], [2.814523, 2.814757, 20.42685], [2.81476, 4.5e-05, 2.142725], [2.814375, 0.000148, 10.284499], [2.814357, 0.000251, 18.517966], [5.629651, 2.814559, 2.142735], [-0.000144, 2.814662, 10.284475], [-0.000142, 2.814765, 18.483226], [2.814482, 5.8e-05, 6.113016], [2.814356, 0.000161, 14.28785], [9.1e-05, 2.814544, 6.113016], [-0.000125, 2.814647, 14.287874], [-0.000189, 2.81475, 22.404332], [1.395544, 1.416437, 24.5003], [1.406733, 1.407649, 32.466872], [1.406597, 1.407433, 40.410389], [4.232952, 1.416337, 24.5003], [4.221245, 1.407559, 32.467404], [4.221488, 1.407242, 40.410387], [4.187924, 1.442513, 0.094028], [1.395607, 4.213219, 24.500255], [1.406796, 4.222007, 32.466827], [1.40666, 4.222223, 40.410344], [4.233016, 4.213139, 24.500255], [4.221309, 4.221917, 32.467359], [4.221552, 4.222234, 40.410342], [4.187988, 4.186397, 0.093984], [-0.000251, 0.00021, 26.507857], [-0.000243, 0.00021, 34.455539], [-0.000423, 5.62921, 42.388356], [2.814209, 2.81471, 26.485346], [2.813693, 2.81471, 34.455678], [2.814589, 2.81471, 42.39321], [1.408673, 1.408877, 28.489071], [1.406653, 1.407507, 36.444389], [1.410403, 1.410598, 44.369784], [4.21961, 1.408794, 28.488945], [4.221141, 1.407417, 36.443857], [4.218761, 1.41062, 44.370225], [1.408736, 4.220779, 28.489026], [1.406716, 4.222149, 36.444344], [1.410466, 4.219058, 44.369739], [4.219673, 4.220682, 28.488901], [4.221204, 4.222059, 36.443813], [4.218824, 4.218856, 44.370181], [5.628849, 0.000356, 22.535016], [5.628394, 0.000356, 30.477148], [5.6281, 0.000356, 38.432663], [5.629686, 0.000356, 46.308747], [2.8143, 2.814856, 30.477415], [2.814164, 2.814856, 38.432524], [2.814303, 2.814856, 46.386092], [-0.000225, 0.000283, 24.497914], [-0.000479, 0.000283, 32.467116], [-0.000543, 0.000283, 40.406406], [2.81427, 2.814783, 24.492978], [2.814021, 2.814783, 32.467116], [2.814015, 2.814783, 40.414758], [2.815476, 2.8145, 0.015485], [-0.000343, 0.000283, 28.486612], [-0.000572, 0.000283, 36.444101], [5.1e-05, 0.000283, 44.358024], [2.814193, 2.814783, 28.48675], [2.813928, 2.814783, 36.444101], [2.814506, 2.814783, 44.381098], [2.814234, 0.000469, 26.496947], [2.813799, 0.000469, 34.455545], [2.814367, 0.000469, 42.391328], [-0.000261, 2.814969, 26.513475], [-0.00035, 2.814969, 34.455672], [-0.000206, 2.814969, 42.39132], [2.814286, 5.629097, 22.416246], [2.814085, 5.629097, 30.476729], [2.814057, 5.629097, 38.432657], [2.814481, 5.629097, 46.351997], [5.628586, 2.814597, 30.477123], [5.628207, 2.814597, 38.43253], [5.629016, 2.814597, 46.352011]]}}, "run_times": ["r²SCAN relaxation of a strained layer in the DFT code, 4 runs (20 atoms): 25 to 42 s each on 16 vCPUs (AMD EPYC).", "r²SCAN bands and permittivity of a strained layer in the DFT code (20 atoms): 229 s on 16 vCPUs (Intel Xeon).", "r²SCAN, HSE06, dielectric-dependent hybrid and spin–orbit levels of a strained layer in the DFT code, 2 runs (20 atoms): 136 to 262 s each on 16 vCPUs (AMD EPYC).", "r²SCAN bands and permittivity of a strained layer in the DFT code (20 atoms): 423 s on 16 vCPUs (AMD EPYC).", "r²SCAN relaxation of the superlattice (120 atoms): 191 s on 16 vCPUs (AMD EPYC)."]}